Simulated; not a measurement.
{"formula": "SeO2", "space_group": "P4_2/mbc", "property": "point defect", "of": {"defect": "O vacancy", "site_is_one_of": [["O", "8g", 0.3622, 0.8622, 0.25], ["O", "8h", 0.0586, 0.8278, 0]]}, "method": {"name": "HSE06 supercell at one k-point, with the atoms held where r²SCAN+rVV10 left them after a search in PBEsol, and corrected for its size", "program": "VASP 6.6.1, with our DFT code for the band gap and the permittivities, and pydefect 0.10.1 for the correction", "known_error": "Seven anion vacancies' levels were 0.5 eV from measured ones on average."}, "notes": ["Charges from +2 to 0 were calculated, in a supercell of 48 atoms whose images lie 9.7 Å apart. There, at one mean-value k-point, away from Γ, VASP relaxed seven defect structures with PBEsol, and then, with r²SCAN+rVV10, the best at each charge that the defect held. A relaxation stops, often at its first step in the second functional, once it is predicted to gain under 4 meV more in the first or 8 meV in the second, and that gain is counted. One that runs out of steps may have up to 50 meV left. The size correction (after Kumagai and Oba) uses a static permittivity of 6.2 to 17.3 by axis.", "The remaining notes are on the crystal's structure and ground state.", "The gap in r²SCAN+rVV10 is typically 20 to 30% too narrow, by our tests."], "caution": "Some of these results are doubtful; see the notes after them.", "values": {"host_band_gap_eV": 5.07, "stable_charges": [2, 1, 0], "further_charges_may_be_stable": true, "transition_levels": [{"charges": "+2/+1", "above_valence_band_eV": 1.54, "below_conduction_band_eV": 3.53}, {"charges": "+1/0", "above_valence_band_eV": 1.66, "below_conduction_band_eV": 3.41}]}, "structure": {"cell": {"a": 8.283, "c": 5.065}, "sites": [["Se", "8h", 0.1352, 0.207, 0], ["O", "8g", 0.3622, 0.8622, 0.25], ["O", "8h", 0.0586, 0.8278, 0]], "relaxed_in": "r²SCAN+rVV10", "starting_structure": "a measured one from the Crystallography Open Database"}, "ground_state": {"method": "r²SCAN+rVV10", "program": "our DFT code", "energy_above_hull_meV_per_atom": 0, "magnetic_order": "none"}, "notes_on_the_results": {"notes": ["The perfect crystal gains by a distortion that a defect or a carrier set off in another calculation, so it is probably unstable at 0 K, and these numbers are for the undistorted form.", "VASP then ran HSE06 on three of the defect's structures and on the perfect cell, with the atoms held. Those are the states that were stable in r²SCAN or might become so, and the hybrid hasn't tested any other charge. The valence-band top is the perfect cell's highest level, moved by r²SCAN's step from its k-point to the true top, and the gap of 5.1 eV is HSE06's by our DFT code.", "As the Fermi level rises through the gap, the defect's charge goes from +2 to +1, then 0. (+2/+1) lies 1.54 eV above the valence-band top and 3.53 eV below the conduction-band bottom. (+1/0) lies 1.66 eV above the valence-band top and 3.41 eV below the conduction-band bottom. No negative state was found to be stable in the gap.", "Counting from the valence-band top, the study from r²SCAN+rVV10's energies, in the same gap, has (+2/+1) at 1.40 eV; (+1/0) at 1.66 eV.", "At a charge of +2, its nearest Se (at first 1.63 Å away) moves about 0.95 Å outwards. At a charge of +1, with one unpaired electron and 63% of the atoms' spin on one Se, its nearest Se (at first 1.63 Å away) moves about 0.1 Å outwards. At a charge of 0, its nearest Se (at first 1.63 Å away) moves about 0.2 Å inwards.", "It didn't settle on every site, so a lower one may have been missed. No run was made at a negative charge, since the search stops where PBEsol shows no level of the defect's own for more electrons, so such a state isn't ruled out.", "The charge +1 is stable by only 0.06 eV, which is within this method's error, so it may not be stable at all. HSE06 often makes so wide a gap too narrow, by a few tenths of an eV or, in the widest, by over 2 eV, so levels may lie further from one edge or both than is given, and one just inside the true gap may be missed."]}, "run_times": {"this_property": ["Our DFT code, r²SCAN single point, 2 runs (24 atoms): 8 s (24 k-points) and 16 s (128 k-points) on 4 vCPUs.", "Our DFT code, r²SCAN single point with band energies (24 atoms, 24 k-points, bands at 38 k-points): 5 s on 16 vCPUs (AMD EPYC).", "Our DFT code, r²SCAN single point with band energies, 2 runs (24 atoms): 9 s (54 k-points, bands at 4 k-points) and 12 s (24 k-points, bands at 10 k-points) on 4 vCPUs (AMD EPYC).", "Our DFT code, HSE06 single point (24 atoms, 16 k-points): 33 s on 16 vCPUs (AMD EPYC).", "Our DFT code, r²SCAN DFPT Γ-point phonons, permittivity and Born charges with their ground state (24 atoms, 24 k-points, further k-points of its own for the field's response): 47 s on 16 vCPUs (AMD EPYC).", "pydefect, finite-size charge corrections, 9 runs: 2 to 3 s each on 4 vCPUs (AMD EPYC), summing to 20 s.", "Its runs, timed or not, include those on the perfect crystal, and the semilocal search for the defect's structures."]}}